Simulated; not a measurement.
{"series": "Pd adatoms at steps of Ag", "what_changes": "the step", "about": "These values are gathered from the members' own records, and the series may have further members that aren't given here. A pair of members is compared in the methods that have both. The methods disagree on it if two put it in opposite orders, each by more than any stated margin, and it's otherwise too close to tell if one is within that margin. Signs are counted likewise. A percentage is null where the mean size is within the margin. Agreement between methods doesn't show that they're right.", "quantities": [{"quantity": "barrier for hopping along the step's foot, in eV", "methods_and_checks": ["Plane-wave PAW in the DFT code. Sites and paths were searched on a learned potential that was corrected to each member's first method, and were converged in every semilocal one, while any hybrid's values are single points. The steps lie only four to six rows apart, and wider terraces weren't tried. That, the slab's thinness and its k-mesh can each move a small value by a large part of itself. A barrier for hopping is the highest saddle on the lowest route that was found from the adatom's lowest site to a copy of it, less that site's energy. Against 5 measured barriers along steps, r²SCAN+rVV10's median error is 35% (0.27 eV), and against 10 measured Ehrlich–Schwoebel barriers it is 0.15 eV (120% of their mean size), with 0.68 eV the worst. PBEsol's are 39% and 136%, and RPBE's 30% and 98%. Always guessing the median measured value would err by 18% and 0.05 eV (44%), so both miss our marks. It was noticed afterwards that one measured descent probably counts from a trap at the step's brink. Counted so, r²SCAN+rVV10's median error falls to 0.10 eV (85%), which still misses. Real steps have kinks, at which descent can be easier."], "members": [{"member": "a B step (with a triangular microfacet) of Ag(111)", "r²SCAN+rVV10": 0.419, "PBEsol": 0.445, "RPBE": 0.336}, {"member": "a close-packed step of Ag(100)", "r²SCAN+rVV10": 0.462, "PBEsol": 0.486, "RPBE": 0.375}, {"member": "an A step (with a square microfacet) of Ag(111)", "r²SCAN+rVV10": 0.453, "PBEsol": 0.491, "RPBE": 0.385}], "agreement": {"margin": 0.02, "all methods": {"on_each_member's_sign": {"agree": 3, "disagree": 0}, "on_each_pair's_order": {"agree": 2, "disagree": 0, "too_close_to_tell": 1}}, "PBEsol against r²SCAN+rVV10": {"on_each_member's_sign": {"agree": 3, "disagree": 0}, "on_each_pair's_order": {"agree": 2, "disagree": 0, "too_close_to_tell": 1}, "mean_difference": 0.0293, "mean_absolute_difference_as_percent_of_the_mean_size": 6.6, "mean_absolute_difference_in_changes_between_members_as_percent_of_their_mean_size": 32.6}, "RPBE against r²SCAN+rVV10": {"on_each_member's_sign": {"agree": 3, "disagree": 0}, "on_each_pair's_order": {"agree": 2, "disagree": 0, "too_close_to_tell": 1}, "mean_difference": -0.0793, "mean_absolute_difference_as_percent_of_the_mean_size": 17.8, "mean_absolute_difference_in_changes_between_members_as_percent_of_their_mean_size": 44.2}}}, {"quantity": "Ehrlich–Schwoebel barrier, by a hop, in eV", "methods_and_checks": ["Plane-wave PAW in the DFT code. Sites and paths were searched on a learned potential that was corrected to each member's first method, and were converged in every semilocal one, while any hybrid's values are single points. The steps lie only four to six rows apart, and wider terraces weren't tried. That, the slab's thinness and its k-mesh can each move a small value by a large part of itself. An Ehrlich–Schwoebel barrier is the descent's saddle less that of the terrace's hop. Against 5 measured barriers along steps, r²SCAN+rVV10's median error is 35% (0.27 eV), and against 10 measured Ehrlich–Schwoebel barriers it is 0.15 eV (120% of their mean size), with 0.68 eV the worst. PBEsol's are 39% and 136%, and RPBE's 30% and 98%. Always guessing the median measured value would err by 18% and 0.05 eV (44%), so both miss our marks. It was noticed afterwards that one measured descent probably counts from a trap at the step's brink. Counted so, r²SCAN+rVV10's median error falls to 0.10 eV (85%), which still misses. Real steps have kinks, at which descent can be easier."], "members": [{"member": "a B step (with a triangular microfacet) of Ag(111)", "r²SCAN+rVV10": 0.66, "PBEsol": 0.637, "RPBE": 0.48}, {"member": "a close-packed step of Ag(100)", "r²SCAN+rVV10": 0.336, "PBEsol": 0.306, "RPBE": 0.172}, {"member": "an A step (with a square microfacet) of Ag(111)", "r²SCAN+rVV10": 0.679, "PBEsol": 0.671, "RPBE": 0.505}], "agreement": {"margin": 0.02, "all methods": {"on_each_member's_sign": {"agree": 3, "disagree": 0}, "on_each_pair's_order": {"agree": 2, "disagree": 0, "too_close_to_tell": 1}}, "PBEsol against r²SCAN+rVV10": {"on_each_member's_sign": {"agree": 3, "disagree": 0}, "on_each_pair's_order": {"agree": 2, "disagree": 0, "too_close_to_tell": 1}, "mean_difference": -0.0203, "mean_absolute_difference_as_percent_of_the_mean_size": 3.6, "mean_absolute_difference_in_changes_between_members_as_percent_of_their_mean_size": 6.4}, "RPBE against r²SCAN+rVV10": {"on_each_member's_sign": {"agree": 3, "disagree": 0}, "on_each_pair's_order": {"agree": 2, "disagree": 0, "too_close_to_tell": 1}, "mean_difference": -0.173, "mean_absolute_difference_as_percent_of_the_mean_size": 30.9, "mean_absolute_difference_in_changes_between_members_as_percent_of_their_mean_size": 4.7}}}, {"quantity": "Ehrlich–Schwoebel barrier, by exchange, in eV", "methods_and_checks": ["Plane-wave PAW in the DFT code. Sites and paths were searched on a learned potential that was corrected to each member's first method, and were converged in every semilocal one, while any hybrid's values are single points. The steps lie only four to six rows apart, and wider terraces weren't tried. That, the slab's thinness and its k-mesh can each move a small value by a large part of itself. An Ehrlich–Schwoebel barrier is the descent's saddle less that of the terrace's hop. Against 5 measured barriers along steps, r²SCAN+rVV10's median error is 35% (0.27 eV), and against 10 measured Ehrlich–Schwoebel barriers it is 0.15 eV (120% of their mean size), with 0.68 eV the worst. PBEsol's are 39% and 136%, and RPBE's 30% and 98%. Always guessing the median measured value would err by 18% and 0.05 eV (44%), so both miss our marks. It was noticed afterwards that one measured descent probably counts from a trap at the step's brink. Counted so, r²SCAN+rVV10's median error falls to 0.10 eV (85%), which still misses. Real steps have kinks, at which descent can be easier."], "members": [{"member": "a B step (with a triangular microfacet) of Ag(111)", "r²SCAN+rVV10": -0.011, "PBEsol": 0.004, "RPBE": -0.018}, {"member": "a close-packed step of Ag(100)", "r²SCAN+rVV10": -0.411, "PBEsol": -0.395, "RPBE": -0.346}, {"member": "an A step (with a square microfacet) of Ag(111)", "r²SCAN+rVV10": 0.084, "PBEsol": 0.121, "RPBE": 0.08}], "agreement": {"margin": 0.02, "all methods": {"on_each_member's_sign": {"agree": 2, "disagree": 0, "too_close_to_tell": 1}, "on_each_pair's_order": {"agree": 3, "disagree": 0}}, "PBEsol against r²SCAN+rVV10": {"on_each_member's_sign": {"agree": 2, "disagree": 0, "too_close_to_tell": 1}, "on_each_pair's_order": {"agree": 3, "disagree": 0}, "mean_difference": 0.0227, "mean_absolute_difference_as_percent_of_the_mean_size": 13.4, "mean_absolute_difference_in_changes_between_members_as_percent_of_their_mean_size": 4.4}, "RPBE against r²SCAN+rVV10": {"on_each_member's_sign": {"agree": 2, "disagree": 0, "too_close_to_tell": 1}, "on_each_pair's_order": {"agree": 3, "disagree": 0}, "mean_difference": 0.018, "mean_absolute_difference_as_percent_of_the_mean_size": 15.0, "mean_absolute_difference_in_changes_between_members_as_percent_of_their_mean_size": 14.5}}}, {"quantity": "energy at the step's foot, from the terrace, in eV", "methods_and_checks": ["Plane-wave PAW in the DFT code. Sites and paths were searched on a learned potential that was corrected to each member's first method, and were converged in every semilocal one, while any hybrid's values are single points. The steps lie only four to six rows apart, and wider terraces weren't tried. That, the slab's thinness and its k-mesh can each move a small value by a large part of itself. It is negative where the step's foot binds the adatom more strongly than the terrace does. It wasn't checked against measurements."], "members": [{"member": "a B step (with a triangular microfacet) of Ag(111)", "r²SCAN+rVV10": -0.841, "PBEsol": -0.83, "RPBE": -0.586}, {"member": "a close-packed step of Ag(100)", "r²SCAN+rVV10": -0.409, "PBEsol": -0.393, "RPBE": -0.247}, {"member": "an A step (with a square microfacet) of Ag(111)", "r²SCAN+rVV10": -0.874, "PBEsol": -0.866, "RPBE": -0.626}], "agreement": {"margin": 0.02, "all methods": {"on_each_member's_sign": {"agree": 3, "disagree": 0}, "on_each_pair's_order": {"agree": 3, "disagree": 0}}, "PBEsol against r²SCAN+rVV10": {"on_each_member's_sign": {"agree": 3, "disagree": 0}, "on_each_pair's_order": {"agree": 3, "disagree": 0}, "mean_difference": 0.0117, "mean_absolute_difference_as_percent_of_the_mean_size": 1.6, "mean_absolute_difference_in_changes_between_members_as_percent_of_their_mean_size": 1.7}, "RPBE against r²SCAN+rVV10": {"on_each_member's_sign": {"agree": 3, "disagree": 0}, "on_each_pair's_order": {"agree": 3, "disagree": 0}, "mean_difference": 0.222, "mean_absolute_difference_as_percent_of_the_mean_size": 31.3, "mean_absolute_difference_in_changes_between_members_as_percent_of_their_mean_size": 20.0}}}, {"quantity": "adsorption energy at the step's foot, in eV", "methods_and_checks": ["Plane-wave PAW in the DFT code. Sites and paths were searched on a learned potential that was corrected to each member's first method, and were converged in every semilocal one, while any hybrid's values are single points. The steps lie only four to six rows apart, and wider terraces weren't tried. That, the slab's thinness and its k-mesh can each move a small value by a large part of itself. An adsorption energy is from the clean slab and the free atom, and is negative where the atom binds. Against 26 measured adsorption energies of metal atoms, nearly all on metals, r²SCAN+rVV10's median error is 26% (0.53 eV; always guessing the measured median gives 15%), and it binds too strongly in 21. That misses our mark of 10%."], "members": [{"member": "a B step (with a triangular microfacet) of Ag(111)", "r²SCAN+rVV10": -3.901, "PBEsol": -3.81, "RPBE": -2.654}, {"member": "a close-packed step of Ag(100)", "r²SCAN+rVV10": -3.893, "PBEsol": -3.817, "RPBE": -2.629}, {"member": "an A step (with a square microfacet) of Ag(111)", "r²SCAN+rVV10": -3.945, "PBEsol": -3.859, "RPBE": -2.697}], "agreement": {"margin": 0.02, "all methods": {"on_each_member's_sign": {"agree": 3, "disagree": 0}, "on_each_pair's_order": {"agree": 2, "disagree": 0, "too_close_to_tell": 1}}, "PBEsol against r²SCAN+rVV10": {"on_each_member's_sign": {"agree": 3, "disagree": 0}, "on_each_pair's_order": {"agree": 2, "disagree": 0, "too_close_to_tell": 1}, "mean_difference": 0.0843, "mean_absolute_difference_as_percent_of_the_mean_size": 2.2, "mean_absolute_difference_in_changes_between_members_as_percent_of_their_mean_size": 28.8}, "RPBE against r²SCAN+rVV10": {"on_each_member's_sign": {"agree": 3, "disagree": 0}, "on_each_pair's_order": {"agree": 2, "disagree": 0, "too_close_to_tell": 1}, "mean_difference": 1.25, "mean_absolute_difference_as_percent_of_the_mean_size": 32.0, "mean_absolute_difference_in_changes_between_members_as_percent_of_their_mean_size": 32.7}}}]}